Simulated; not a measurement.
{"material": "Cmcm YGe₃(001) on P2₁/m MoTe₂(001)", "family": "joints between two conductors", "design": {"substrate": "MoTe2 P2_1/m", "film": "YGe3", "fit": 1}, "method": "One abrupt interface between two stoichiometric slabs in vacuum, at 0 K, with the film strained to the substrate. Indices are on the axes of each space group's standard setting. Each crystal was relaxed beforehand in r²SCAN+rVV10 in VASP. The learned potential PET-MAD ranked its faces and endings, and with D3 chose the arrangement, and but for magnetic metals and some other magnets set the film's thinning and inner displacements and each slab's far face, which DFT holds as they are. r²SCAN+rVV10 in our DFT code (PAW, 480 eV, dipole correction) relaxed up to 6 Å on each side of the interface, and the same atoms of each slab alone, for up to three pairs of endings. The values are those of the pair with the highest work of separation less the cost of its two cuts, which is the potential's less what the bare slabs gain in DFT.", "check_against_measurements": {"summary": "The works were compared with published values for 30 pairs. The 6 pairs of solid elements, whose values rest on estimated surface energies, were 0.27 J/m² off (root mean square), but the 24 of a metal on a carbide, nitride or boride, mostly measured as liquid drops and then raised by 28% (the median by which the solid metals' calculated surface energies exceed their liquids' measured surface tensions), were 1.3 J/m² too high on average, and their differences hardly beat predicting none (1.15 against 1.26 J/m²). The work functions of 41 faces, nearly all of elements, were 0.31 eV off, and 0.11 eV too low on average. Works between other compounds, and the distance, are unchecked. About a fifth of the library was added after this comparison: most of its magnets, ordered alloys and semimetals, every crystal of over 24 atoms, and those with Pr, Nd or a noble gas.", "properties": {"work of separation": {"bar": "missed, with an error in a change of 1.18 J/m², against a bar of 0.45 and 1.44 for predicting no change", "least_change_taken_as_resolved": "1.45 J/m²"}, "contact potential": {"bar": "missed, with an error in a change of 0.41 eV, against a bar of 0.30 and 0.82 for predicting no change", "least_change_taken_as_resolved": "0.45 eV"}}}, "warnings": ["Nothing tests how far the two crystals would react in time, or whether this interface could be grown. Other faces, endings or oxygen contents can give very different values."], "caution": "Some of these results are doubtful; see the notes after them.", "substrate": {"formula": "MoTe2", "space_group": "P2_1/m", "lattice_lengths_A": [6.331, 3.497, 14.167], "face": "(001)", "cells_in_the_ending": 1, "outer_planes_before_relaxing": "Te, Te at 0.6 Å, Mo₂ at 2.1 Å", "on_the_relaxed_bare_face": "each element's outermost atom lies at a depth of 0.0 Å for Te and 1.9 Å for Mo", "bare_work_function_eV": 4.78}, "film": {"formula": "YGe3", "space_group": "Cmcm", "lattice_lengths_A": [3.998, 21.045, 3.886], "face": "(001)", "cells_in_the_ending": 1, "outer_planes_before_relaxing": "YGe₃, YGe₃ at 1.9 Å", "on_the_relaxed_bare_face": "each element's outermost atom lies at a depth of 0.0 Å for Ge and 0.2 Å for Y", "note": "The lattice lengths are the unstrained crystal's, and the bare levels the strained film's.", "bare_work_function_eV": 4.21}, "fit": "3 cells of YGe₃(001) on 6 of MoTe₂(001), with [100] along [1-30], in 132.8 Å² and 144 atoms; the film is strained by +4.6% and +0.6% in the plane and −1.3% along its normal", "values": {"work_of_separation_J_per_m2": 0.56, "shortest_distance_across_A": 2.9, "contact_potential_eV": -0.57}, "standard_errors": {"shortest_distance_across_A": 0.01}, "definitions": {"work_of_separation_J_per_m2": "The energy to part the interface into two relaxed slabs, with the film still strained.", "shortest_distance_across_A": "The shortest distance between an atom of the substrate and one of the film.", "contact_potential_eV": "The film's work function less the substrate's, on the bare faces that join.", "standard_errors": "Rough allowances for tied endings, a field in a slab, charge in r²SCAN's bands or a semimetal's gap on the k-mesh. They aren't statistical, and leave out the method's own error."}, "search": ["the learned potential PET-MAD, with D3's dispersion, relaxed 32 placings of 2 pairs of endings, and has a work of separation of 0.70 J/m² for this one", "MoTe₂ ends, before relaxing and in one cell of its face, in Te, Te at 0.6 Å, Mo₂ at 2.1 Å", "YGe₃ ends, before relaxing and in one cell of its face, in YGe₃, YGe₃ at 1.9 Å"], "other_endings": ["in the same DFT with MoTe₂ ending in another arrangement of the same planes, which ranks 0.00 J/m² behind: contact potential −0.58 eV and work of separation 0.56 J/m², with a bare work function of 4.78 eV for MoTe₂ and Ge–Te nearest across (its joined cell's furthest atom, of Te, moved 0.89 Å)", "another pair of endings ties with the first, in this ranking or in the potential's alone, so its values could have come first"], "bonding": "shortest distance across 2.90 Å (Ge–Te, the film's atom first); contacts within 1.17 times their covalent radii and 0.7 Å of both atoms' shortest: Ge–Te 2.3 per nm² at 2.90–3.02 Å, Y–Te 4.5 per nm² at 3.05–3.44 Å", "structure": {"cell_A": [[10.492, 6.331, 0.0], [-10.492, 6.331, 0.0], [0.0, 0.0, 38.4]], "symbols": "Te Te Mo Mo Te Te Te Te Mo Mo Te Te Te Te Mo Mo Te Te Te Te Mo Mo Te Te Te Te Mo Mo Te Te Te Te Mo Mo Te Te Te Te Mo Mo Te Te Te Te Mo Mo Te Te Te Te Mo Mo Te Te Te Te Mo Mo Te Te Te Te Mo Mo Te Te Te Te Mo Mo Te Te Y Ge Ge Ge Y Ge Ge Ge Y Ge Ge Ge Y Ge Ge Ge Y Ge Ge Ge Y Ge Ge Ge Y Ge Ge Ge Y Ge Ge Ge Y Ge Ge Ge Y Ge Ge Ge Y Ge Ge Ge Y Ge Ge Ge Y Ge Ge Ge Y Ge Ge Ge Y Ge Ge Ge Y Ge Ge Ge Y Ge Ge Ge Y Ge Ge Ge", "substrate_atoms": 72, "positions_from_the_learned_potential_A": [[4.38, 5.04, 7.54], [-4.37, 8.23, 8.11], [6.12, 4.38, 9.49], [-6.12, 6.66, 9.69], [4.37, 2.8, 11.04], [6.12, 6.0, 11.64], [-4.39, 9.63, 14.47], [4.39, 6.56, 15.11], [4.4, 4.07, 16.43], [-4.55, 8.03, 16.64], [6.15, 5.59, 18.02], [-6.06, 8.86, 18.72], [7.87, 5.04, 7.54], [-0.87, 8.23, 8.11], [-0.87, 10.71, 9.49], [-2.62, 6.66, 9.69], [-2.62, 9.13, 11.04], [9.62, 6.0, 11.64], [-0.83, 9.73, 14.58], [7.81, 6.48, 15.05], [-2.71, 10.31, 16.44], [-0.67, 8.07, 16.66], [-0.92, 11.87, 17.92], [-2.61, 8.6, 18.46], [0.88, 5.04, 7.54], [2.63, 1.9, 8.11], [2.63, 4.38, 9.49], [-9.62, 6.66, 9.69], [0.88, 2.8, 11.04], [2.62, 6.0, 11.64], [2.62, 3.35, 14.51], [0.9, 6.52, 15.06], [0.85, 4.02, 16.42], [2.85, 1.73, 16.63], [2.61, 5.58, 17.91], [0.87, 2.29, 18.4], [0.88, 11.37, 7.54], [2.63, 8.23, 8.11], [2.63, 10.71, 9.49], [0.87, 6.66, 9.69], [0.88, 9.13, 11.04], [-7.87, 6.0, 11.64], [2.66, 9.68, 14.5], [-9.59, 6.6, 15.18], [1.0, 10.41, 16.49], [2.55, 8.08, 16.66], [-7.77, 5.61, 17.98], [0.91, 8.83, 18.69], [-6.12, 5.04, 7.54], [6.12, 8.23, 8.11], [-4.37, 4.38, 9.49], [4.37, 6.66, 9.69], [4.37, 9.13, 11.04], [-4.37, 6.0, 11.64], [-4.34, 3.37, 14.55], [-6.11, 6.48, 15.02], [-6.1, 4.01, 16.46], [6.2, 8.06, 16.68], [-4.4, 5.59, 18.05], [4.38, 8.68, 18.57], [-2.62, 5.04, 7.54], [-0.87, 1.9, 8.11], [-0.87, 4.38, 9.49], [7.87, 6.66, 9.69], [-2.62, 2.8, 11.04], [-0.87, 6.0, 11.64], [-0.9, 3.35, 14.5], [-2.61, 6.58, 15.2], [-2.6, 4.06, 16.51], [-1.07, 1.71, 16.62], [-0.85, 5.62, 17.98], [-2.64, 2.46, 18.7], [0.5, 9.91, 30.63], [-5.86, 8.65, 30.86], [-0.09, 6.95, 30.53], [0.97, 4.77, 30.41], [2.24, 2.43, 28.92], [-1.75, 9.71, 28.71], [2.85, 5.5, 28.72], [1.83, 7.81, 28.85], [0.54, 9.82, 26.8], [-5.99, 8.99, 26.8], [-0.13, 6.71, 26.64], [1.2, 4.6, 26.76], [2.25, 2.47, 24.88], [-1.72, 9.68, 24.89], [2.84, 5.53, 24.86], [1.69, 7.77, 24.93], [0.52, 9.86, 22.87], [-5.93, 8.92, 22.9], [-0.15, 6.75, 22.61], [1.32, 4.69, 22.8], [2.29, 2.29, 21.08], [-1.74, 9.98, 20.97], [3.02, 5.36, 20.91], [1.8, 7.5, 21.17], [-3.0, 7.8, 30.63], [-9.36, 6.54, 30.86], [-3.59, 4.84, 30.53], [-2.53, 2.66, 30.41], [9.24, 6.65, 28.92], [-5.25, 7.6, 28.71], [-0.65, 3.39, 28.72], [-1.67, 5.7, 28.85], [-2.96, 7.7, 26.8], [-9.49, 6.88, 26.8], [-3.63, 4.6, 26.64], [-2.3, 2.49, 26.76], [9.22, 6.71, 24.93], [-5.22, 7.53, 24.87], [-0.63, 3.42, 24.91], [-1.83, 5.64, 24.89], [-2.91, 7.81, 22.87], [-9.51, 6.83, 23.0], [-3.62, 4.79, 22.74], [-2.34, 2.58, 22.97], [9.36, 6.61, 20.86], [-5.17, 7.4, 21.02], [-0.49, 3.34, 21.42], [-1.7, 5.47, 20.95], [-6.49, 5.69, 30.63], [-2.36, 10.76, 30.86], [3.4, 9.06, 30.53], [4.46, 6.88, 30.41], [5.74, 4.54, 28.92], [-8.75, 5.49, 28.71], [6.34, 7.61, 28.72], [-5.17, 3.59, 28.85], [-6.46, 5.59, 26.8], [-2.5, 11.1, 26.8], [3.37, 8.82, 26.64], [4.7, 6.71, 26.76], [5.73, 4.57, 24.9], [-8.75, 5.43, 24.91], [6.33, 7.63, 24.81], [-5.28, 3.55, 24.89], [-6.56, 5.57, 22.91], [-2.49, 11.14, 23.0], [3.34, 8.82, 22.78], [4.58, 6.62, 22.94], [5.85, 4.52, 20.98], [-8.81, 5.6, 20.92], [6.55, 7.5, 21.5], [-5.21, 3.3, 21.25]], "relaxed_positions_A": [[4.38, 5.04, 7.54], [-4.37, 8.23, 8.11], [6.12, 4.38, 9.49], [-6.12, 6.66, 9.69], [4.37, 2.8, 11.04], [6.12, 6.0, 11.64], [-4.37, 9.6, 14.63], [4.39, 6.43, 15.21], [4.4, 3.96, 16.61], [-4.5, 7.96, 16.77], [6.16, 5.51, 18.13], [-6.02, 8.75, 18.89], [7.87, 5.04, 7.54], [-0.87, 8.23, 8.11], [-0.87, 10.71, 9.49], [-2.62, 6.66, 9.69], [-2.62, 9.13, 11.04], [9.62, 6.0, 11.64], [-0.81, 9.66, 14.63], [7.85, 6.41, 15.16], [-2.59, 10.24, 16.54], [-0.72, 8.0, 16.74], [-0.9, 11.86, 18.08], [-2.59, 8.53, 18.6], [0.88, 5.04, 7.54], [2.63, 1.9, 8.11], [2.63, 4.38, 9.49], [-9.62, 6.66, 9.69], [0.88, 2.8, 11.04], [2.62, 6.0, 11.64], [2.66, 3.25, 14.64], [0.9, 6.43, 15.17], [0.83, 3.93, 16.5], [2.88, 1.64, 16.79], [2.61, 5.51, 18.04], [0.88, 2.25, 18.53], [0.88, 11.37, 7.54], [2.63, 8.23, 8.11], [2.63, 10.71, 9.49], [0.87, 6.66, 9.69], [0.88, 9.13, 11.04], [-7.87, 6.0, 11.64], [2.64, 9.65, 14.62], [-9.57, 6.53, 15.3], [0.95, 10.33, 16.61], [2.62, 7.99, 16.75], [-7.77, 5.51, 18.13], [0.92, 8.66, 18.75], [-6.12, 5.04, 7.54], [6.12, 8.23, 8.11], [-4.37, 4.38, 9.49], [4.37, 6.66, 9.69], [4.37, 9.13, 11.04], [-4.37, 6.0, 11.64], [-4.35, 3.28, 14.62], [-6.09, 6.4, 15.15], [-6.08, 3.91, 16.55], [6.13, 7.98, 16.79], [-4.39, 5.52, 18.15], [4.36, 8.61, 18.71], [-2.62, 5.04, 7.54], [-0.87, 1.9, 8.11], [-0.87, 4.38, 9.49], [7.87, 6.66, 9.69], [-2.62, 2.8, 11.04], [-0.87, 6.0, 11.64], [-0.92, 3.28, 14.59], [-2.62, 6.49, 15.24], [-2.64, 3.98, 16.58], [-1.07, 1.66, 16.74], [-0.87, 5.54, 18.06], [-2.65, 2.36, 18.77], [0.44, 9.95, 30.82], [-5.93, 8.68, 31.05], [-0.16, 6.99, 30.72], [0.9, 4.8, 30.6], [2.18, 2.47, 29.11], [-1.82, 9.75, 28.9], [2.78, 5.54, 28.91], [1.76, 7.85, 29.04], [0.47, 9.85, 26.99], [-6.06, 9.03, 27.0], [-0.19, 6.75, 26.83], [1.14, 4.64, 26.95], [2.2, 2.52, 25.07], [-1.78, 9.73, 25.08], [2.82, 5.58, 25.05], [1.6, 7.75, 25.11], [0.52, 9.85, 23.08], [-5.98, 8.97, 23.07], [-0.1, 6.81, 22.74], [1.15, 4.63, 23.01], [2.24, 2.31, 21.25], [-1.76, 10.02, 21.19], [2.98, 5.33, 21.15], [1.88, 7.54, 21.33], [-3.06, 7.84, 30.82], [-9.42, 6.57, 31.05], [-3.66, 4.88, 30.72], [-2.59, 2.69, 30.6], [9.17, 6.69, 29.11], [-5.32, 7.64, 28.9], [-0.72, 3.43, 28.91], [-1.73, 5.74, 29.04], [-3.03, 7.74, 26.99], [-9.55, 6.92, 27.0], [-3.69, 4.64, 26.83], [-2.36, 2.53, 26.95], [9.18, 6.77, 25.11], [-5.28, 7.6, 25.02], [-0.66, 3.5, 25.08], [-1.92, 5.63, 25.1], [-2.89, 7.81, 23.05], [-9.55, 6.88, 23.17], [-3.56, 4.86, 22.84], [-2.44, 2.54, 23.08], [9.31, 6.59, 21.07], [-5.18, 7.34, 21.28], [-0.56, 3.3, 21.53], [-1.66, 5.49, 21.1], [-6.56, 5.73, 30.82], [-2.43, 10.8, 31.05], [3.34, 9.1, 30.72], [4.4, 6.92, 30.6], [5.67, 4.58, 29.11], [-8.81, 5.53, 28.9], [6.28, 7.65, 28.91], [-5.23, 3.63, 29.04], [-6.52, 5.63, 26.99], [-2.56, 11.14, 27.0], [3.3, 8.86, 26.83], [4.64, 6.75, 26.95], [5.68, 4.62, 25.08], [-8.8, 5.48, 25.09], [6.31, 7.71, 25.06], [-5.41, 3.52, 25.12], [-6.57, 5.54, 23.1], [-2.54, 11.18, 23.21], [3.4, 8.91, 22.91], [4.5, 6.63, 23.04], [5.87, 4.51, 21.13], [-8.86, 5.62, 21.12], [6.48, 7.48, 21.58], [-5.14, 3.36, 21.35]], "largest_force_eV_per_A": 0.077}, "notes_on_the_results": {"warnings": ["MoTe₂ has few states at its Fermi level, which its faces, strain or doping can therefore move, and it's calculated without spin–orbit coupling."]}, "run_times": ["structure search with the learned potential PET-MAD and D3 (144 atoms): 140 s on 16 vCPUs (Intel Xeon).", "r²SCAN+rVV10 relaxation of a slab in our DFT code, 5 runs (72 to 144 atoms): 101 to 679 s each on 16 vCPUs (AMD EPYC, Intel Xeon).", "r²SCAN+rVV10 single point of a slab in our DFT code, 2 runs (144 atoms): 229 to 342 s each on 60 vCPUs (AMD EPYC).", "r²SCAN+rVV10 single point of a slab in our DFT code, 3 runs (72 atoms): 81 to 158 s each on 16 vCPUs (AMD EPYC)."]}